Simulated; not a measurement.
{"material": "amorphous SiO₂/largely crystalline HfO₂ with an oxide layer of 75% Sc and 25% Ag", "family": "dipole layers between amorphous silica and largely crystalline hafnia", "design": {"dopant": "Sc", "codopant": "Ag", "share": 25}, "added_cations_1e14_per_cm2": {"Ag": 1.81, "Sc": 5.44}, "method": "Learned potentials made this structure. NEP89 quenched the two films, and PET-MAD relaxed them, and then, with every mass set to 25 u, melted the middle of the stack at 5000 K, held it at 3200 K for 4.5 ps, cooled it to 1400 K in 9 ps and then to 100 K, and relaxed it. r²SCAN at 500 eV (PAW, Γ point, dipole correction) then relaxed it for up to 12 steps, towards 0.12 eV/Å. Atoms tagged 0 stayed where the potentials put them, and those tagged 2 moved as one body. The undoped stacks' and crystalline oxides' values were calculated beforehand in the DFT code, with the same PAW files. A threshold shift is the vacuum step of a blank, which is the same stack with a layer of HfO₂, less this stack's.", "check_against_measurements": "This method missed its check: for six elements, differences between mean shifts were 0.32 V off, where 0.25 was allowed and predicting no change gives 0.44. That supports a large change's direction, and not its size. The other quantities are unchecked. No measured shift was compared for Ag. Measured with Sc alone, in other stacks: −0.05 V for a whole film of its oxide, with fixed charge taken out (Adachi et al., ECS Transactions 11(4), 157, 2007).", "limits": "There is no silicon channel, gate metal or fixed charge, and the layer was put at the interface by hand. The potentials have no explicit long-range electrostatics. PET-MAD's energies favour large dipoles more than r²SCAN's do, so it probably exaggerates differences between layers. The slab's free faces can set its gap. The melt's height is fixed by an assumed volume for each oxide, which the added thickness mostly repeats.", "note": "This is one small glass. Its step scatters from glass to glass by 0.6 to 1.2 V, depending on the layer, so only the mean of many is a prediction. A state's shares are as the DFT code divides it among the atoms, and another division would give other shares.", "zero_of_the_shifts": "The blank only adds HfO₂ to HfO₂, which should shift nothing, yet its vacuum step lies 0.26 ± 0.05 V from that of the stack with no layer, for an unknown cause. So the zero of these shifts is unsure by about that much, and those from the blank were mostly more negative than the measured ones.", "threshold_shift_of_all_cells_V": {"mean": -0.388, "standard_error": 0.074, "cells": 125, "mean_from_the_stack_with_no_layer": -0.122}, "r2SCAN": {"vacuum_step_hafnia_less_silica_eV": -1.892, "slab_gap_eV": 3.575, "highest_filled_state_shares": {"O": 0.42, "Si": 0.0, "Hf": 0.03, "Ag": 0.54, "Sc": 0.01}, "lowest_empty_state_shares": {"O": 0.48, "Si": 0.01, "Hf": 0.19, "Ag": 0.25, "Sc": 0.07}, "threshold_shift_V": 0.43, "largest_force_left_eV_per_angstrom": 0.099, "dopants": {"Ag": {"effective_coordination_number": 3.41, "oxygen_bond_angstrom": 2.315, "share_of_its_oxygens_on_Si": 0.25, "share_of_its_oxygens_on_Hf": 0.75}, "Sc": {"effective_coordination_number": 4.52, "oxygen_bond_angstrom": 2.059, "share_of_its_oxygens_on_Si": 0.46, "share_of_its_oxygens_on_Hf": 0.67}}, "Si_O_Si_bridges": 42, "oxygens_on_one_Si": 12, "O_O_bonds": 0}, "structure_from_the_learned_potentials": {"cell_angstrom": [10.5, 10.5, 28.0], "elements": "O Si O O O O O O O O O O O Si Si Si O O Si Si O O O O Si Si O Si Si O Si O Si O O O O Si O Si Si O O O Si O O O O O Si O O O O O O O Si O Si O Si O O Si Si Si Si O O O Hf O O Hf Hf O O O O O O O O O O O O Hf O O O Hf O Hf O O O O O O Hf O Hf O O Hf Hf Hf O O Hf O O O Hf Hf O O O O Hf O Hf Hf O Hf O Hf O Hf O O Hf Hf O O O Hf O O O Hf O Ag Sc O Ag Sc Sc O O Sc O O Sc O Sc O O O", "tags": "011001110001000011001101111100011001001110000010100101100001111000110011111211222221112122211112112122211122112122221122112121221122211222111212111111111111111111", "positions_angstrom": [[9.02, 7.674, 5.918], [7.433, 8.171, 11.956], [3.265, 6.784, 10.742], [6.569, 7.898, 8.528], [5.704, 0.952, 7.569], [0.15, 10.093, 11.76], [4.883, 5.076, 12.642], [2.852, 1.724, 9.499], [7.184, 9.766, 5.98], [5.627, 4.313, 5.352], [6.888, 3.154, 7.236], [3.678, 2.95, 11.722], [9.786, 10.264, 5.877], [10.114, 6.482, 6.256], [3.222, 9.884, 6.198], [6.782, 3.162, 5.608], [7.4, 8.769, 15.527], [10.425, 5.347, 12.274], [4.653, 4.762, 6.617], [9.652, 3.538, 5.892], [5.794, 5.922, 10.269], [0.826, 7.69, 10.401], [3.261, 10.345, 7.75], [5.403, 2.644, 9.636], [6.23, 5.393, 11.731], [1.97, 6.66, 9.797], [2.041, 9.88, 10.037], [7.85, 9.806, 14.351], [9.175, 4.836, 8.514], [6.327, 1.685, 5.118], [5.993, 0.391, 6.045], [6.998, 10.32, 9.658], [4.109, 2.025, 10.473], [0.166, 2.249, 5.751], [3.303, 5.57, 6.193], [8.299, 8.801, 13.149], [5.41, 5.811, 7.583], [2.508, 6.942, 6.61], [4.79, 0.68, 11.087], [7.357, 2.73, 12.621], [7.661, 8.92, 9.176], [2.224, 7.022, 8.202], [3.272, 8.268, 6.117], [9.987, 6.098, 7.848], [8.67, 9.215, 6.408], [1.891, 0.118, 5.576], [8.203, 8.149, 10.525], [4.352, 3.371, 7.454], [7.368, 1.336, 11.704], [10.084, 5.055, 5.445], [0.534, 0.724, 6.28], [9.57, 4.225, 9.936], [1.067, 7.062, 5.898], [3.86, 2.951, 14.468], [8.8, 2.678, 13.416], [8.748, 9.251, 8.03], [8.274, 3.358, 5.036], [9.363, 3.619, 7.475], [5.638, 2.512, 8.042], [7.211, 4.108, 11.74], [6.332, 0.199, 11.092], [2.494, 4.788, 13.319], [0.28, 4.443, 10.97], [4.597, 10.316, 5.478], [0.81, 0.624, 7.909], [6.348, 6.304, 8.783], [3.834, 3.841, 13.075], [1.26, 9.05, 11.213], [2.168, 0.381, 8.799], [7.698, 5.417, 8.778], [6.915, 6.706, 12.455], [1.432, 5.117, 10.028], [9.21, 7.062, 18.88], [3.659, 0.557, 15.657], [9.16, 2.884, 17.539], [1.988, 0.901, 22.531], [0.208, 4.308, 17.533], [0.619, 6.156, 18.207], [3.737, 7.3, 22.963], [3.737, 10.107, 22.904], [7.236, 10.109, 22.911], [7.239, 2.05, 22.962], [3.738, 4.858, 22.909], [5.762, 5.299, 18.128], [7.246, 7.998, 19.229], [5.221, 2.88, 17.125], [8.978, 4.904, 20.955], [0.768, 1.94, 14.276], [8.987, 7.625, 21.147], [8.987, 0.903, 22.534], [5.486, 10.152, 20.95], [5.791, 0.345, 17.082], [7.158, 0.33, 19.117], [5.536, 1.599, 18.817], [0.249, 8.337, 19.421], [1.988, 6.152, 22.536], [2.239, 8.663, 17.144], [6.53, 0.248, 14.266], [8.977, 10.153, 20.949], [5.456, 8.183, 17.183], [7.236, 4.86, 22.917], [5.487, 4.904, 20.954], [5.489, 0.902, 22.535], [3.631, 0.645, 18.605], [3.916, 4.362, 17.895], [3.42, 6.099, 18.701], [3.738, 2.048, 22.961], [0.238, 3.488, 21.435], [7.219, 4.228, 17.162], [2.0, 7.55, 18.789], [1.985, 4.9, 20.953], [8.759, 5.34, 17.897], [3.74, 8.738, 21.432], [1.988, 2.373, 21.144], [5.488, 7.625, 21.15], [1.985, 10.148, 20.948], [3.967, 9.688, 17.269], [7.359, 9.382, 17.556], [0.236, 10.107, 22.901], [0.239, 7.3, 22.961], [0.587, 3.299, 19.261], [1.209, 1.524, 17.118], [0.238, 8.737, 21.431], [8.762, 0.45, 17.117], [7.238, 3.493, 21.438], [5.56, 1.728, 15.215], [7.239, 7.301, 22.964], [3.738, 3.489, 21.435], [0.096, 0.673, 19.371], [1.752, 1.548, 19.061], [0.24, 2.048, 22.96], [8.986, 6.154, 22.538], [5.49, 2.375, 21.149], [6.71, 5.422, 15.681], [8.834, 1.447, 18.965], [5.489, 6.153, 22.539], [8.988, 2.377, 21.147], [0.237, 4.858, 22.906], [7.371, 2.584, 15.795], [9.285, 2.016, 15.62], [7.118, 2.936, 19.177], [1.988, 7.622, 21.146], [2.259, 3.978, 16.838], [7.237, 8.742, 21.435], [9.036, 8.259, 17.414], [0.266, 9.687, 16.69], [5.321, 7.058, 19.004], [6.032, 2.72, 13.506], [3.305, 9.628, 14.038], [6.014, 7.185, 15.271], [3.226, 6.795, 12.7], [6.21, 9.246, 11.831], [3.818, 8.558, 19.277], [2.272, 2.129, 15.594], [3.753, 3.063, 19.34], [0.546, 2.984, 11.734], [10.249, 1.252, 12.641], [2.174, 8.555, 12.487], [0.501, 4.077, 13.604], [4.437, 7.458, 14.176], [9.18, 0.251, 14.487], [10.256, 3.948, 15.551]]}, "structure_after_r2SCAN": {"cell_angstrom": [10.5, 10.5, 28.0], "elements": "O Si O O O O O O O O O O O Si Si Si O O Si Si O O O O Si Si O Si Si O Si O Si O O O O Si O Si Si O O O Si O O O O O Si O O O O O O O Si O Si O Si O O Si Si Si Si O O O Hf O O Hf Hf O O O O O O O O O O O O Hf O O O Hf O Hf O O O O O O Hf O Hf O O Hf Hf Hf O O Hf O O O Hf Hf O O O O Hf O Hf Hf O Hf O Hf O Hf O O Hf Hf O O O Hf O O O Hf O Ag Sc O Ag Sc Sc O O Sc O O Sc O Sc O O O", "tags": "011001110001000011001101111100011001001110000010100101100001111000110011111211222221112122211112112122211122112122221122112121221122211222111212111111111111111111", "positions_angstrom": [[9.02, 7.674, 5.918], [7.485, 8.227, 11.924], [3.276, 6.84, 10.732], [6.569, 7.898, 8.528], [5.704, 0.952, 7.569], [0.131, 10.137, 11.674], [4.942, 5.156, 12.619], [2.85, 1.722, 9.508], [7.184, 9.766, 5.98], [5.627, 4.313, 5.352], [6.888, 3.154, 7.236], [3.699, 3.023, 11.679], [9.786, 10.264, 5.877], [10.114, 6.482, 6.256], [3.222, 9.884, 6.198], [6.782, 3.162, 5.608], [7.478, 8.891, 15.412], [10.468, 5.412, 12.174], [4.653, 4.762, 6.617], [9.652, 3.538, 5.892], [5.801, 5.989, 10.278], [0.822, 7.693, 10.393], [3.261, 10.345, 7.75], [5.413, 2.652, 9.634], [6.288, 5.466, 11.719], [1.986, 6.687, 9.786], [2.063, 9.863, 10.02], [7.948, 9.916, 14.238], [9.175, 4.836, 8.514], [6.327, 1.685, 5.118], [5.993, 0.391, 6.045], [6.973, 10.323, 9.628], [4.116, 2.047, 10.464], [0.166, 2.249, 5.751], [3.303, 5.57, 6.193], [8.396, 8.881, 13.065], [5.41, 5.811, 7.583], [2.508, 6.942, 6.61], [4.795, 0.714, 11.108], [7.417, 2.793, 12.504], [7.65, 8.929, 9.157], [2.224, 7.022, 8.202], [3.272, 8.268, 6.117], [9.987, 6.098, 7.848], [8.67, 9.215, 6.408], [1.891, 0.118, 5.576], [8.229, 8.171, 10.491], [4.352, 3.371, 7.454], [7.392, 1.398, 11.601], [10.084, 5.055, 5.445], [0.534, 0.724, 6.28], [9.597, 4.224, 9.92], [1.067, 7.062, 5.898], [3.942, 3.069, 14.397], [8.862, 2.73, 13.284], [8.748, 9.251, 8.03], [8.274, 3.358, 5.036], [9.363, 3.619, 7.475], [5.638, 2.512, 8.042], [7.274, 4.192, 11.658], [6.342, 0.236, 11.065], [2.543, 4.883, 13.261], [0.336, 4.476, 10.901], [4.597, 10.316, 5.478], [0.81, 0.624, 7.909], [6.348, 6.304, 8.783], [3.878, 3.939, 13.005], [1.238, 9.069, 11.181], [2.168, 0.381, 8.799], [7.698, 5.417, 8.778], [6.969, 6.774, 12.465], [1.484, 5.131, 9.961], [9.31, 7.216, 18.715], [3.742, 0.653, 15.52], [9.238, 3.034, 17.41], [2.074, 1.096, 22.349], [0.278, 4.461, 17.369], [0.7, 6.322, 18.016], [3.823, 7.495, 22.781], [3.823, 10.302, 22.722], [7.322, 10.304, 22.729], [7.325, 2.246, 22.78], [3.824, 5.053, 22.727], [5.846, 5.436, 17.94], [7.337, 8.157, 19.072], [5.297, 3.004, 16.972], [9.064, 5.1, 20.773], [0.827, 2.062, 14.187], [9.072, 7.821, 20.966], [9.073, 1.099, 22.352], [5.572, 10.348, 20.768], [5.872, 0.468, 16.951], [7.242, 0.484, 18.976], [5.617, 1.751, 18.668], [0.346, 8.5, 19.246], [2.074, 6.347, 22.354], [2.34, 8.786, 16.964], [6.644, 0.37, 14.156], [9.062, 10.348, 20.767], [5.55, 8.305, 17.037], [7.321, 5.055, 22.735], [5.572, 5.099, 20.772], [5.575, 1.098, 22.353], [3.709, 0.806, 18.45], [3.994, 4.508, 17.68], [3.513, 6.246, 18.503], [3.823, 2.243, 22.779], [0.324, 3.684, 21.254], [7.319, 4.365, 16.998], [2.086, 7.688, 18.61], [2.071, 5.095, 20.771], [8.846, 5.493, 17.74], [3.825, 8.933, 21.25], [2.074, 2.569, 20.962], [5.574, 7.82, 20.968], [2.071, 10.344, 20.766], [4.066, 9.808, 17.143], [7.451, 9.519, 17.417], [0.321, 10.303, 22.719], [0.324, 7.495, 22.779], [0.667, 3.481, 19.103], [1.262, 1.685, 16.983], [0.324, 8.932, 21.249], [8.858, 0.587, 16.993], [7.324, 3.689, 21.256], [5.651, 1.842, 15.096], [7.325, 7.497, 22.782], [3.824, 3.684, 21.253], [0.196, 0.848, 19.236], [1.839, 1.72, 18.908], [0.325, 2.244, 22.778], [9.072, 6.349, 22.357], [5.576, 2.571, 20.967], [6.822, 5.544, 15.514], [8.92, 1.598, 18.827], [5.574, 6.348, 22.357], [9.074, 2.572, 20.965], [0.322, 5.053, 22.724], [7.453, 2.692, 15.678], [9.367, 2.123, 15.511], [7.197, 3.095, 19.016], [2.073, 7.818, 20.964], [2.318, 4.116, 16.66], [7.323, 8.938, 21.253], [9.128, 8.399, 17.252], [0.368, 9.807, 16.441], [5.409, 7.18, 18.832], [6.095, 2.805, 13.392], [3.197, 9.763, 13.939], [6.106, 7.303, 15.123], [3.255, 6.878, 12.683], [6.251, 9.291, 11.83], [3.906, 8.714, 19.102], [2.356, 2.228, 15.466], [3.829, 3.255, 19.162], [0.633, 3.045, 11.677], [10.328, 1.327, 12.56], [2.13, 8.594, 12.483], [0.548, 4.183, 13.523], [4.457, 7.556, 14.149], [9.289, 0.341, 14.382], [10.266, 4.085, 15.415]]}, "run_times": ["melt and quench of 2 cells with the learned potential PET-MAD, 64 runs (162 atoms): 1,986 to 4,595 s each on 4 vCPUs (AMD EPYC, Intel Xeon).", "r²SCAN relaxation, 125 runs (162 atoms): 136 to 668 s each on 16 vCPUs (AMD EPYC, Intel Xeon).", "HSE06 single point, 4 runs (162 atoms): 524 to 683 s each on 16 vCPUs (AMD EPYC)."]}